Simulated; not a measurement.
{"formula": "NaBaAgGeS4", "space_group": "I-4", "property": "electric field gradients and quadrupole couplings", "method": {"name": "r²SCAN", "program": "dft", "known_error": "In our tests on 74 crystals, 83 quadrupole couplings of various elements lay typically 10% from the measured ones, and within 25% four times in five, though small ones can be far off."}, "notes": ["The gradients are for atoms at rest. Vzz is the tensor's principal value of largest size. A coupling is the size of eQVzz/h, for the isotope's tabulated quadrupole moment Q (Stone, IAEA, INDC(NDS)-0833, 2021).", "The remaining notes are on the crystal's structure and ground state.", "r²SCAN puts Cu's and Ag's filled d levels too high, so such a compound's gap is typically 0.6 to 1.1 eV too narrow, and can close."], "values": {"sites": {"Na": {"Vzz_1e21_V_per_m2": 1.63, "asymmetry": 0.0, "Vzz_axis": "along c", "isotope": "23Na", "quadrupole_coupling_size_MHz": 4.09, "highest_NQR_line_MHz": 2.05}, "Ag": {"Vzz_1e21_V_per_m2": 12.4, "asymmetry": 0.0}, "Ba": {"Vzz_1e21_V_per_m2": -4.76, "asymmetry": 0.0, "isotope": "137Ba", "quadrupole_coupling_size_MHz": 27.2, "highest_NQR_line_MHz": 13.6}, "Ge": {"Vzz_1e21_V_per_m2": 1.39, "asymmetry": 0.0, "isotope": "73Ge", "quadrupole_coupling_size_MHz": 6.57, "highest_NQR_line_MHz": 1.1}, "S": {"Vzz_1e21_V_per_m2": 13.5, "asymmetry": 0.22, "isotope": "33S", "quadrupole_coupling_size_MHz": 22.7, "highest_NQR_line_MHz": 11.5}}}, "structure": {"cell": {"a": 6.988, "c": 8.002}, "sites": [["Na", "2a", 0, 0, 0], ["Ag", "2b", 0, 0, 0.5], ["Ba", "2c", 0, 0.5, 0.25], ["Ge", "2d", 0, 0.5, 0.75], ["S", "8g", 0.1777, 0.3054, 0.5945]], "relaxed_in": "r²SCAN", "starting_structure": "a calculated one from the Open Quantum Materials Database"}, "ground_state": {"method": "r²SCAN", "program": "dft", "energy_above_hull_meV_per_atom": 3, "magnetic_order": "none"}, "run_times": {"this_property": ["r²SCAN single point with electric field gradients (8 atoms, 192 k-points): 17 s on 4 vCPUs (Intel Xeon)."]}}